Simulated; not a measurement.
{"formula": "BaMgF4", "space_group": "Cmc2_1", "property": "formation and cohesive energy", "units": {"formation energy": "eV per atom", "cohesive energy": "eV per atom"}, "notes": ["The measured volume is a single paper's, mostly at room temperature, and other papers' can differ from it by 1 or 2%.", "These energies are for 0 K, without zero-point motion, and without spin–orbit coupling unless their method names it.", "The starting structure is a measured one from the Crystallography Open Database, with 12 atoms in the primitive cell.", "A method without structure_from relaxed the crystal itself. Its time sums all of its runs on this crystal, with any search of magnetic orders. A method with structure_from starts from that ground state, whose runs its time leaves out, and so does one with relaxed_again_from, which then relaxes the crystal by its own method. Runs on elements and free atoms, which many crystals share, are mostly left out too. Machines differ, so like runs' times can differ severalfold. K-points are counted before symmetry."], "calculated": {"the local density approximation": [{"method": "LDA", "program": "our DFT code", "notes": ["Its PAW files were made for PBE, and in tests two programs' LDA formation energies typically differed by 0.01 eV per atom, and by 0.02 in oxides."], "values": {"formation energy": -3.958}, "volume_above_measured_percent": -6.3, "vCPU_hours": 0.067, "longest_run": "Our DFT code, LDA relaxation (12 atoms, 60 k-points, 8 steps): 21 s on 4 vCPUs (AMD EPYC)"}], "GGAs": [{"method": "BLYP", "program": "our DFT code", "values": {"formation energy": -3.863}, "volume_above_measured_percent": 7.7, "vCPU_hours": 0.082, "longest_run": "Our DFT code, BLYP relaxation (12 atoms, 48 k-points, 12 steps): 35 s on 4 vCPUs (AMD EPYC)"}, {"method": "PBE", "program": "our DFT code", "values": {"formation energy": -3.701}, "volume_above_measured_percent": 4.9, "vCPU_hours": 0.042, "longest_run": "Our DFT code, PBE single point with band energies (12 atoms, 48 k-points, bands at 83 k-points): 12 s on 4 vCPUs (AMD EPYC)"}, {"method": "PBEsol", "program": "our DFT code", "values": {"formation energy": -3.719}, "volume_above_measured_percent": -0.5, "vCPU_hours": 0.048, "longest_run": "Our DFT code, PBEsol single point with band energies (12 atoms, 48 k-points, bands at 83 k-points): 10 s on 4 vCPUs (AMD EPYC)"}, {"method": "revPBE", "program": "our DFT code", "values": {"formation energy": -3.583}, "volume_above_measured_percent": 9.8, "vCPU_hours": 0.1, "longest_run": "Our DFT code, revPBE relaxation (12 atoms, 48 k-points, 13 steps): 54 s on 4 vCPUs (AMD EPYC)"}, {"method": "RPBE", "program": "our DFT code", "values": {"formation energy": -3.591}, "volume_above_measured_percent": 11.2, "vCPU_hours": 0.072, "longest_run": "Our DFT code, RPBE relaxation (12 atoms, 48 k-points, 9 steps): 27 s on 4 vCPUs (AMD EPYC)"}], "GGAs with dispersion forces": [{"method": "BEEF-vdW", "program": "VASP 6.6.1", "values": {"formation energy": -3.873}, "volume_above_measured_percent": 7.8}, {"method": "optB86b-vdW", "program": "VASP 6.6.1", "values": {"formation energy": -3.879}, "volume_above_measured_percent": 0.6}, {"method": "optB88-vdW", "program": "VASP 6.6.1", "values": {"formation energy": -3.969}, "volume_above_measured_percent": 0.9}, {"method": "PBE+D3", "program": "our DFT code", "values": {"formation energy": -3.759}, "volume_above_measured_percent": 2.1, "vCPU_hours": 0.069, "longest_run": "Our DFT code, PBE+D3 relaxation (12 atoms, 48 k-points, 9 steps): 24 s on 4 vCPUs (AMD EPYC)"}, {"method": "rev-vdW-DF2", "program": "VASP 6.6.1", "values": {"formation energy": -3.861}, "volume_above_measured_percent": 1.1}, {"method": "revPBE+D3", "program": "our DFT code", "values": {"formation energy": -3.688}, "volume_above_measured_percent": 4.4, "vCPU_hours": 0.069, "longest_run": "Our DFT code, revPBE+D3 relaxation (12 atoms, 48 k-points, 8 steps): 23 s on 4 vCPUs (AMD EPYC)"}, {"method": "rVV10", "program": "VASP 6.6.1", "values": {"formation energy": -3.893}, "volume_above_measured_percent": 1.7}, {"method": "vdW-DF-cx", "program": "VASP 6.6.1", "values": {"formation energy": -3.804}, "volume_above_measured_percent": 0.6}, {"method": "vdW-DF2", "program": "VASP 6.6.1", "values": {"formation energy": -4.069}, "volume_above_measured_percent": 6.3}, {"method": "vdW-DF3-opt2", "program": "VASP 6.6.1", "values": {"formation energy": -3.89}, "volume_above_measured_percent": 0.3}], "meta-GGAs": [{"method": "LAK", "program": "VASP 6.6.1", "values": {"formation energy": -4.117}, "volume_above_measured_percent": -0.3}, {"method": "MS2", "program": "VASP 6.6.1", "values": {"formation energy": -3.719}, "volume_above_measured_percent": -0.2}, {"method": "revTPSS", "program": "VASP 6.6.1", "notes": ["In our tests this functional took one or more elements, which it isn't run on, to energies that seem too low by over 0.1 eV per atom. A compound could do the same."], "values": {"formation energy": -3.688}, "volume_above_measured_percent": 1.7}, {"method": "r²SCAN", "program": "our DFT code", "values": {"formation energy": -4.017, "cohesive energy": 5.23}, "volume_above_measured_percent": -0.3, "vCPU_hours": 0.1, "longest_run": "Our DFT code, r²SCAN relaxation (12 atoms, 48 k-points, 8 steps): 29 s on 4 vCPUs (AMD EPYC)"}, {"method": "r²SCAN", "program": "VASP 6.6.1", "values": {"formation energy": -4.036, "cohesive energy": 5.22}, "volume_above_measured_percent": -0.8}, {"method": "r²SCAN+D3", "program": "our DFT code", "values": {"formation energy": -4.047}, "volume_above_measured_percent": -1.7, "vCPU_hours": 0.094, "longest_run": "Our DFT code, r²SCAN+D3 relaxation (12 atoms, 48 k-points, 6 steps): 25 s on 4 vCPUs (AMD EPYC)"}, {"method": "r²SCAN+D4", "program": "our DFT code", "values": {"formation energy": -4.046}, "volume_above_measured_percent": -1.1, "vCPU_hours": 0.089, "longest_run": "Our DFT code, r²SCAN+D4 relaxation (12 atoms, 48 k-points, 6 steps): 25 s on 4 vCPUs (AMD EPYC)"}, {"method": "r²SCAN+rVV10", "program": "our DFT code", "values": {"formation energy": -4.061, "cohesive energy": 5.33}, "volume_above_measured_percent": -2.4, "vCPU_hours": 0.08, "longest_run": "Our DFT code, r²SCAN+rVV10 relaxation (12 atoms, 48 k-points, 7 steps): 10 s on 4 vCPUs (AMD EPYC)"}, {"method": "SCAN", "program": "VASP 6.6.1", "values": {"formation energy": -4.053}, "volume_above_measured_percent": -1.8}], "hybrid functionals": [{"method": "B3LYP", "program": "our DFT code", "values": {"formation energy": -4.042}, "volume_above_measured_percent": 4.0, "vCPU_hours": 1.1, "longest_run": "Our DFT code, B3LYP relaxation (12 atoms, 36 k-points, 7 steps): 3.4 min on 16 vCPUs (Intel Xeon)"}, {"method": "HSE06", "program": "our DFT code", "values": {"formation energy": -3.865}, "volume_above_measured_percent": 1.7, "vCPU_hours": 0.46, "longest_run": "Our DFT code, HSE06 relaxation (12 atoms, 36 k-points, 5 steps): 72 s on 16 vCPUs (AMD EPYC)"}, {"method": "HSE06+D3", "program": "our DFT code", "values": {"formation energy": -3.935}, "volume_above_measured_percent": -1.9, "vCPU_hours": 0.86, "longest_run": "Our DFT code, HSE06+D3 relaxation (12 atoms, 36 k-points, 8 steps): 2.2 min on 16 vCPUs (AMD EPYC)"}, {"method": "HSEsol", "program": "our DFT code", "values": {"formation energy": -3.898}, "volume_above_measured_percent": -2.1, "vCPU_hours": 1.2, "longest_run": "Our DFT code, HSEsol relaxation (12 atoms, 36 k-points, 7 steps): 3.4 min on 16 vCPUs (Intel Xeon)"}, {"method": "PBE0", "program": "our DFT code", "values": {"formation energy": -3.883}, "volume_above_measured_percent": 1.5, "vCPU_hours": 0.34, "longest_run": "Our DFT code, PBE0 relaxation (12 atoms, 36 k-points, 5 steps): 39 s on 16 vCPUs (AMD EPYC)"}, {"method": "r²SCAN0", "program": "our DFT code", "values": {"formation energy": -4.112}, "volume_above_measured_percent": -1.7, "vCPU_hours": 0.69, "longest_run": "Our DFT code, r²SCAN0 relaxation (12 atoms, 36 k-points, 5 steps): 1.7 min on 16 vCPUs (AMD EPYC)"}, {"method": "r²SCANh", "program": "our DFT code", "values": {"formation energy": -4.056}, "volume_above_measured_percent": -0.9, "vCPU_hours": 0.83, "longest_run": "Our DFT code, r²SCANh relaxation (12 atoms, 36 k-points, 4 steps): 2.2 min on 16 vCPUs (Intel Xeon)"}]}, "without_a_value": [{"methods": ["AM05 in VASP"], "why": "It ran, and gave no value of this that we count. Its report says: Elemental F couldn't be calculated in AM05, so there is no formation energy."}, {"methods": ["OFR2 in VASP"], "why": "Our set-up doesn't run it."}]}